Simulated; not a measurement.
{"series": "Films of LiPt (space group P-6m2) with diffuse faces", "what_changes": "the face and the current's direction", "about": "These values are gathered from the members' own records, and the series may have further members that aren't given here. A pair of members is compared in the methods that have both. The methods disagree on it if two put it in opposite orders, each by more than any stated margin, and it's otherwise too close to tell if one is within that margin. Signs are counted likewise. A percentage is null where the mean size is within the margin. Agreement between methods doesn't show that they're right.", "quantities": [{"quantity": "the resistivity at 10 nm and 295 K, in µΩ cm", "methods_and_checks": ["Plane-wave PAW DFT, on perfect crystals, each at its functional's own 0 K lattice. Each film or square line is a flawless single crystal at 295 K, with the bulk's bands, and with walls that are assumed to scatter every electron diffusely. Grain boundaries, liners, surface states and confinement are left out, so the narrowest widths only show that model's limit. It's solved in the relaxation-time approximation, in which each state takes the transport time of the nearest patch of the Fermi surface in the bulk's full Boltzmann solution for scattering by phonons. A mean is over 192 evenly spread orientations, as for long grains in series. This model passed its lab check on elemental metals' films. With diffuse faces the main method differed from 16 measured rises in resistivity of thin single-crystal films, of 6 elemental metals and nearly all from one laboratory, by 39% on average (12 too low), where our limit for passing is 50%, and gave about half of the one magnet's. It differed from 12 less certain values by a factor of 1.5 on average. An earlier study of this model missed a stricter limit on more films. Lines are unchecked. No compound has a firm check. The indices count a conventional cell whose a, b and c are 2.74, 2.74 and 4.19 Å."], "members": [{"member": "(0001), with the current along [11-20]", "r²SCAN": 3.95, "PBEsol": 4.12, "RPBE": 4.25, "r²SCAN with spin–orbit coupling": 4.92}, {"member": "(0001), with the current at right angles to [11-20]", "r²SCAN": 3.95, "PBEsol": 4.12, "RPBE": 4.25, "r²SCAN with spin–orbit coupling": 4.92}, {"member": "(10-10), with the current along [-12-10]", "r²SCAN": 5.96, "PBEsol": 6.01, "RPBE": 6.35, "r²SCAN with spin–orbit coupling": 6.79}, {"member": "(10-10), with the current at right angles to [-12-10]", "r²SCAN": 31.0, "PBEsol": 28.2, "RPBE": 30.3, "r²SCAN with spin–orbit coupling": 36.9}, {"member": "(11-20), with the current along [0001]", "r²SCAN": 32.2, "PBEsol": 29.4, "RPBE": 31.4, "r²SCAN with spin–orbit coupling": 38.1}, {"member": "(11-20), with the current at right angles to [0001]", "r²SCAN": 8.05, "PBEsol": 8.34, "RPBE": 8.33, "r²SCAN with spin–orbit coupling": 9.68}, {"member": "(10-11), with the current along [-12-10]", "r²SCAN": 5.82, "PBEsol": 5.9, "RPBE": 6.21, "r²SCAN with spin–orbit coupling": 6.69}, {"member": "(10-11), with the current at right angles to [-12-10]", "r²SCAN": 22.5, "PBEsol": 21.0, "RPBE": 22.2, "r²SCAN with spin–orbit coupling": 26.9}], "agreement": {"margin": 0.1, "all methods": {"on_each_member's_sign": {"agree": 8, "disagree": 0}, "on_each_pair's_order": {"agree": 26, "disagree": 0, "too_close_to_tell": 2}}, "PBEsol against r²SCAN": {"on_each_member's_sign": {"agree": 8, "disagree": 0}, "on_each_pair's_order": {"agree": 27, "disagree": 0, "too_close_to_tell": 1}, "mean_difference": -0.793, "mean_absolute_difference_as_percent_of_the_mean_size": 6.9, "mean_absolute_difference_in_changes_between_members_as_percent_of_their_mean_size": 10.8}, "RPBE against r²SCAN": {"on_each_member's_sign": {"agree": 8, "disagree": 0}, "on_each_pair's_order": {"agree": 27, "disagree": 0, "too_close_to_tell": 1}, "mean_difference": -0.0175, "mean_absolute_difference_as_percent_of_the_mean_size": 3.1, "mean_absolute_difference_in_changes_between_members_as_percent_of_their_mean_size": 4.1}, "r²SCAN with spin–orbit coupling against r²SCAN": {"on_each_member's_sign": {"agree": 8, "disagree": 0}, "on_each_pair's_order": {"agree": 26, "disagree": 0, "too_close_to_tell": 2}, "mean_difference": 2.68, "mean_absolute_difference_as_percent_of_the_mean_size": 18.9, "mean_absolute_difference_in_changes_between_members_as_percent_of_their_mean_size": 18.6}}}]}